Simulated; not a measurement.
{"formula": "Y3W2N6", "space_group": "I4/mmm", "property": "electric field gradients and quadrupole couplings", "method": {"name": "r²SCAN", "program": "dft", "known_error": "In our tests on 74 crystals, 83 quadrupole couplings of various elements lay typically 10% from the measured ones, and within 25% four times in five, though small ones can be far off."}, "notes": ["The gradients are for atoms at rest. Vzz is the tensor's principal value of largest size. A coupling is the size of eQVzz/h, for the isotope's tabulated quadrupole moment Q (Stone, IAEA, INDC(NDS)-0833, 2021). A site's number counts its element's sites in the structure's order.", "Spin–orbit coupling is left out, which can move the gradients at and beside W. In our tests it moved some heavy elements' by next to nothing, and Bi's in Bi₂Se₃ by over half.", "We haven't compared a gradient at W with measurement, so the known error doesn't cover it."], "caution": "Some of these results are doubtful; see the notes after them.", "values": {"sites": {"Y1": {"Vzz_1e21_V_per_m2": 2.74, "asymmetry": 0.0}, "Y2": {"Vzz_1e21_V_per_m2": -11.8, "asymmetry": 0.0}, "W": {"Vzz_1e21_V_per_m2": 43.0, "asymmetry": 0.0}, "N1": {"Vzz_1e21_V_per_m2": -1.57, "asymmetry": 0.0, "Vzz_axis": "along c (along its bonds to W and Y)", "isotope": "14N", "quadrupole_coupling_size_MHz": 0.775, "highest_NQR_line_MHz": 0.581}, "N2": {"Vzz_1e21_V_per_m2": 3.25, "asymmetry": 0.82, "Vzz_axis": "along c", "isotope": "14N", "quadrupole_coupling_size_MHz": 1.6, "highest_NQR_line_MHz": 1.53}}}, "structure": {"cell": {"a": 3.929, "c": 18.7}, "sites": [["Y", "2a", 0, 0, 0], ["Y", "4e", 0, 0, 0.1824], ["W", "4e", 0, 0, 0.4061], ["N", "4e", 0, 0, 0.3005], ["N", "8g", 0, 0.5, 0.0858]], "relaxed_in": "r²SCAN", "starting_structure": "a guess, made by putting other elements into a known structure and scaling its cell"}, "ground_state": {"method": "r²SCAN", "program": "dft", "energy_above_hull_meV_per_atom": 103, "magnetic_order": "none"}, "notes_on_the_results": {"notes": ["By Löwdin's projections, N1's p orbital along the axis of Vzz holds 1.39 electrons, and the two across it 1.41 each on average; N2's p orbital along the axis of Vzz holds 1.36 electrons, and the two across it 1.44 each on average. These counts move charge from anions to cations, so they compare only between sites with like neighbours, and to about 0.03 electron. In our tests an imbalance of under 0.2 electron followed the gradient poorly.", "At Y1, Y2 and W, a coarser mesh of k-points may change the gradient by up to a quarter, or by 0.04 × 10²¹ V/m² where it is small.", "Where the asymmetry is near 1, Vzz's sign and axis say little."]}, "run_times": {"this_property": ["r²SCAN single point with electric field gradients (11 atoms, 1,600 k-points): 6 s on 16 vCPUs (AMD EPYC).", "r²SCAN single point with electric field gradients (11 atoms, 675 k-points): 13 s on 4 vCPUs (AMD EPYC).", "r²SCAN single point (11 atoms, 675 k-points): 18 s on 4 vCPUs (AMD EPYC).", "Together these used 3.7 vCPU-minutes."]}}